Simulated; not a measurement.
{"formula": "Na2B12H12", "space_group": "P2_1/c", "property": "band gap under pressure", "method": {"name": "r²SCAN, from cells of slightly less and more volume with the shape and atoms relaxed, at 0 K", "program": "dft", "known_error": "In our tests of r²SCAN on nine mostly stiff crystals without moments, the gap's dE/d ln V was on average 1.0 eV from the measured one and its dE/dP 7 meV per GPa, though a soft crystal's error per GPa can be many times that."}, "notes": ["The remaining notes are on the crystal's structure and ground state.", "The gap in r²SCAN is typically 20 to 30% too narrow, by our tests."], "caution": "The crystal's structure or ground state is in some doubt; see the notes after the results.", "structure": {"cell": {"a": 7.05, "b": 10.478, "c": 9.389, "beta": 132.5}, "sites": [["Na", "4e", 0.1167, 0.1852, 0.4761], ["B", "4e", 0.2098, 0.0278, 0.7799], ["B", "4e", 0.2716, 0.0604, 0.9928], ["B", "4e", 0.2606, 0.6001, 0.4265], ["B", "4e", 0.4196, 0.1546, 0.933], ["B", "4e", 0.4005, 0.6051, 0.3249], ["B", "4e", 0.5012, 0.5515, 0.6712], ["H", "4e", 0.0008, 0.0478, 0.6244], ["H", "4e", 0.1071, 0.0993, 0.9871], ["H", "4e", 0.0906, 0.671, 0.3737], ["H", "4e", 0.3649, 0.2357, 0.3852], ["H", "4e", 0.3319, 0.6793, 0.2011], ["H", "4e", 0.4959, 0.5861, 0.79]], "relaxed_in": "r²SCAN", "starting_structure": "a measured one from the Crystallography Open Database"}, "values": {"gap_slope_with_pressure_meV_per_GPa": 158, "gap_slope_with_log_volume_eV": -2.0, "least_direct_gap_slope_with_log_volume_eV": -2.14, "hydrostatic_bulk_modulus_GPa": 12.7}, "ground_state": {"method": "r²SCAN", "program": "dft", "energy_above_hull_meV_per_atom": 0, "band_gap_eV": 6.05, "magnetic_order": "none"}, "notes_on_the_results": {"notes": ["With 2% less and more volume (steps of 0.02 in ln V), and the shape and atoms relaxed, the pressure changes by +0.28 and −0.23 GPa, which is a bulk modulus of 12.7 GPa. Each 1% of volume changes a by 0.60%, b by 0.19% and c by 0.47%, and the angles too.", "The r²SCAN gap changes by +40 meV when squeezed and by −40 meV when stretched, so dE/d ln V is −2.00 eV and dE/dP is 158.1 meV per GPa.", "The least direct gap changes by +40 meV when squeezed and by −45 meV when stretched, so its dE/d ln V is −2.14 eV and its dE/dP is 168.7 meV per GPa.", "The remaining notes are on the crystal's structure and ground state.", "Learned potentials relaxed some other structures of this formula and put them higher, and DFT didn't calculate them, so one may still be lower."]}, "run_times": {"this_property": ["r²SCAN relaxation in a fixed cell, 9 runs (52 atoms, 72 k-points): from 13 s (1 step) to 34 s (5 steps) on 16 vCPUs (AMD EPYC), summing to 3.2 min.", "r²SCAN single point with band energies, 3 runs (52 atoms, 24 k-points): from 10 s to 12 s (both of those: bands at 41 k-points) on 16 vCPUs (AMD EPYC), summing to 33 s.", "Together these used 60 vCPU-minutes."]}}